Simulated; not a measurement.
{"formula": "Pb5S2I6", "space_group": "C2/m", "property": "relaxed structure and ground state", "method": {"name": "PBE+D3", "program": "dft", "in_general": "The crystal is relaxed with density functional theory in a plane-wave PAW code, using PBE+D3, with spin. That is PBE, a GGA functional, with the D3(BJ) correction for dispersion forces. DFT starts from a learned potential's guess (PET-MAD or PET-OMat) where that lies near the starting structure, and from the starting structure too where the guess goes far. A few collinear magnetic orders are tried wherever a moment survives, and the relaxation keeps the starting symmetry unless such an order lowers it. All this is at 0 K, for perfectly ordered crystals, without zero-point energy, spin–orbit coupling or a Hubbard U.", "caveats": ["Spin–orbit coupling, which is left out, may narrow this gap. In our tests on 186 insulators with lead, pooled over methods from PBE and r²SCAN to hybrids and G₀W₀, it took 0.3 eV off the gap in the median, and up to 1.4."]}, "values": {"volume_Å3_per_atom": 35.33, "density_g_per_cm3": 6.73, "formation_energy_eV_per_atom": -0.609, "band_gap_eV": 1.76, "least_direct_gap_eV": 1.76, "magnetic_order": "none"}, "structure": {"cell": {"a": 14.309, "b": 4.436, "c": 14.609, "beta": 97.93}, "sites": [["Pb", "2a", 0, 0, 0], ["Pb", "4i", 0.1254, 0, 0.4639], ["Pb", "4i", 0.2156, 0, 0.7623], ["S", "4i", 0.2813, 0, 0.5956], ["I", "4i", 0.1177, 0, 0.2045], ["I", "4i", 0.3611, 0, 0.0642], ["I", "4i", 0.4278, 0, 0.355]], "relaxed_in": "PBE+D3", "starting_structure": "a measured one from the Crystallography Open Database", "before_relaxation": {"space_group": "C2/m", "cell": {"a": 14.338, "b": 4.437, "c": 14.552, "beta": 98.04}, "sites": [["Pb", "2a", 0, 0, 0], ["Pb", "4i", 0.1266, 0, 0.4633], ["Pb", "4i", 0.2164, 0, 0.7606], ["S", "4i", 0.2803, 0, 0.5943], ["I", "4i", 0.1185, 0, 0.2043], ["I", "4i", 0.3637, 0, 0.064], ["I", "4i", 0.4266, 0, 0.3565]]}}, "measured": ["Measured at an unlisted temperature: a = 14.338 Å, b = 4.437 Å, c = 14.552 Å and β = 98.04° (Zeitschrift für Naturforschung B 25, 223, 1970; COD 7222854). The relaxed volume is 0.2% larger. In the measured cell, the relaxed fractional coordinates put every atom within 0.04 Å of its measured place."], "notes_on_the_results": {"notes": ["Relaxed Pb₅S₂I₆: space group C2/m, 13 atoms in the primitive cell, 35.33 Å³ per atom, 6.73 g/cm³", "Neighbours: Pb1 has 6 I (4 at 3.20 and 2 at 3.22 Å) [PbI₆ octahedron]. Pb2 has 3 S (1 at 2.74 and 2 at 2.79 Å) and 5 I (2 at 3.61, 2 at 3.77 and 1 at 3.78 Å). Pb3 has 1 S at 2.73 Å and 6 I (2 at 3.24, 2 at 3.33 and 2 at 3.65 Å). S has 4 Pb (1 at 2.73, 1 at 2.74 and 2 at 2.79 Å). I1 has 4 Pb (1 at 3.22, 2 at 3.24 and 1 at 3.78 Å). I2 has 4 Pb (2 at 3.20 and 2 at 3.65 Å, the nearest two 88° apart). I3 has 6 Pb (2 at 3.33, 2 at 3.61 and 2 at 3.77 Å). The shortest Pb–Pb distance is 3.88 Å.", "The strongest bonds, judged by their lengths, form a three-dimensional network, which would be layers without the Pb–I bonds of 3.65 Å or more.", "Formation energy: −0.609 eV per atom, from fcc Pb (space group Fm-3m), orthorhombic S₈ (space group Fddd) and solid I₂ (space group Cmce).", "Magnetism: no moments survive from a start with parallel spins.", "Band gap (PBE+D3): 1.76 eV, direct, at the zone-boundary point k = (1, 0, 0). Spin–orbit coupling, which is left out, may narrow this gap. In our tests on 186 insulators with lead, pooled over methods from PBE and r²SCAN to hybrids and G₀W₀, it took 0.3 eV off the gap in the median, and up to 1.4. Here k is in the reciprocal axes of the conventional cell."]}, "run_times": {"this_calculation": ["PBE+D3 single point (13 atoms, 25 k-points, spin-polarised): 13 s on 4 vCPUs (AMD EPYC).", "PBE+D3 relaxation (13 atoms, 25 k-points, 8 steps): 32 s on 4 vCPUs (Intel Xeon).", "PBE+D3 relaxation (13 atoms, 80 k-points, 2 steps): 9 s on 16 vCPUs (AMD EPYC).", "PBE+D3 single point with band energies (13 atoms, 24 k-points, bands at 63 k-points): 10 s on 16 vCPUs (Intel Xeon).", "PBE+D3 single point with band energies (13 atoms, 24 k-points, bands at 10 k-points): 12 s on 4 vCPUs (Intel Xeon).", "s-dftd3, D3 dispersion energies at several volumes (13 atoms): 1 s on 4 vCPUs (AMD EPYC).", "Together these used 8.9 vCPU-minutes."]}}